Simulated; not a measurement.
{"formula": "Na8Sb2Po", "space_group": "Immm", "property": "refractive index and optical absorption", "method": {"name": "r²SCAN+rVV10 by independent particles, moved to HSE06's gap, without excitons, local fields, phonons or spin–orbit coupling", "program": "dft", "known_error": "In our tests on 54 crystals with direct gaps over 1.2 eV, it missed the refractive index measured below the gap by 3% on average, while Abbe numbers were about a quarter too high, and absorption near the edge was often only half the measured."}, "notes": ["If p, d or f levels of Sb and Po form a band edge, spin–orbit coupling mixes them, which can shrink the spread between polarisations.", "The remaining notes are on the crystal's structure and ground state.", "Nearly all the compounds of Po from which the hull is built are copies of like elements' compounds, so a missing competing phase is likelier than usual.", "Without spin–orbit coupling, a narrow gap in r²SCAN+rVV10 of a compound of Sb, Te, Hg or Tl can be too wide as well as too narrow."], "caution": "Some of these results are doubtful; see the notes after them.", "values": {"refractive_index_at_long_wavelengths": 2.73, "electronic_permittivity": 7.46, "refractive_index_at_589_nm": 3.21, "refractive_index_at_589_nm_by_polarisation": {"along a": 3.2, "along b": 3.25, "along c": 3.18}, "birefringence_at_long_wavelengths": 0.108, "birefringence_at_589_nm": 0.077, "abbe_number": null, "onset_of_direct_absorption_at_1_per_μm_eV": 1.05, "onset_above_band_gap_eV": 0.27, "onset_of_direct_absorption_at_10_per_μm_eV": 2.28, "direct_absorption_at_589_nm_per_μm": 7.4, "efficiency_of_an_ideal_solar_cell_0.5_μm_thick_by_direct_absorption_percent": 21.0}, "structure": {"cell": {"a": 5.227, "b": 7.487, "c": 15.721}, "sites": [["Na", "4g", 0, 0.2891, 0], ["Na", "4i", 0, 0, 0.177], ["Na", "8l", 0, 0.2299, 0.3422], ["Sb", "4j", 0.5, 0, 0.3211], ["Po", "2b", 0, 0.5, 0.5]], "relaxed_in": "r²SCAN+rVV10", "starting_structure": "a guess, made by putting other elements into another crystal's structure, with its cell estimated from like compounds, by learned potentials and a fit to DFT's volumes"}, "ground_state": {"method": "r²SCAN+rVV10", "program": "dft", "energy_above_hull_meV_per_atom": 9, "magnetic_order": "none"}, "notes_on_the_results": {"notes": ["Every transition is moved up by 0.05 eV, which makes the least direct gap 0.83 eV, as in HSE06. The band gap in HSE06 is 0.78 eV, and without phonons nothing is absorbed between the two.", "The transition across r²SCAN+rVV10's least direct gap, at Γ, is allowed: its Kane energy 2|p|²/m is 1.42 eV, as a mean over polarisations (4.3 along a, 0.00 along b and 0.00 along c).", "Some polarisation reaches 1 per μm at 0.92 eV, and at 1.20 eV all of them do, a spread of 0.28 eV. By axis, it is first reached at 0.92 eV along a, 1.03 eV along b and 1.20 eV along c.", "Up to 8 eV, the mean ε₂, smoothed by 0.1 eV, has peaks of 13 at 3.2 eV and 9.7 at 4.6 eV.", "Light of 589 nm lies above the direct gap, so the index there is the real part of a complex one, which we haven't tested and which can change fast with the wavelength. The mean index rises by 0.3781 from 656 to 486 nm, for an Abbe number of 5.9, which doesn't count, since the crystal absorbs at or near those wavelengths.", "Sunlight (AM1.5G) offers 55.8 mA/cm² above the band gap of 0.78 eV, of which a film 500 nm thick on a mirror, with no reflection at its front, absorbs 46.3 by direct transitions. With only the radiative loss of a perfect absorber with that gap, a film's efficiency would be 21.0%.", "Spin–orbit coupling, which is left out, narrows the least direct gap by 0.17 eV, and may move the onsets by as much. The absorption at 589 nm could then be much stronger.", "The onsets share the error of HSE06's gap. In our tests on 27 semiconductors to which it gave under 1 eV, HSE06 missed the measured gap by 0.2 eV on average."]}, "run_times": {"this_property": ["HSE06 single point with band energies (11 atoms, 48 k-points, bands at 2 k-points): 51 s on 16 vCPUs (Intel Xeon).", "r²SCAN+rVV10 single point with independent-particle optics, 2 runs (11 atoms, 120 k-points): 53 s (1 k-point for the optics, 18 empty bands) and 16 min (55 empty bands, k·p interpolation between the k-points) on 4 vCPUs (Intel Xeon).", "Together these used 80 vCPU-minutes."]}}